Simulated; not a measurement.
{"material": "KSbO₃/La₀.₅Bi₀.₅Al₀.₇₅Sc₀.₂₅O₃ on SrTiO₃(001)", "family": "junctions of perovskite oxides", "design": {"substrate": "SrTiO3", "face": "001", "first": "KSbO3", "second": "La0.5Bi0.5Al0.75Sc0.25O3"}, "method": "PAW at 520 eV. Each layer is relaxed in r²SCAN as a strained bulk crystal. Its band edges are those of a dielectric-dependent hybrid, which is PBE0 with its share of exact exchange set once to the inverse of the layer's electronic permittivity in r²SCAN. r²SCAN adds the shifts from a finer k-mesh and from spin–orbit coupling. The potentials at the atoms of an r²SCAN superlattice line up the two layers, whose middles are held while the interfaces relax, and the barriers are the mean of its two interfaces'.", "check_against_measurements": {"summary": "The barrier for holes was compared with five measured junctions (Schafranek et al., 2011; Treske et al., 2015; Baniecki et al., 2017; Kim et al., 2019; Hoffmann et al., 2026), which are too few for a verdict. Two of the five are photoemission values that their authors think 0.3 and 0.4 eV too small, and two more junctions were left out since laboratories disagree. Its mean error was 0.58 eV in a value, more than the measured values' mean size of 0.34 eV, and 0.43 eV in a change between two junctions, which beats predicting no change (0.73 eV) only through one of the five. Two barriers calculated as 1.1 eV were measured as 0.16 and 0.30 eV, and one calculated as −0.54 eV as 0.15 eV. HSE06, which hadn't been chosen beforehand, did better on the same five, with 0.37 eV in a value and 0.16 eV in a change. The barrier for electrons did worse than predicting no change, with a mean error of 1.2 eV on six junctions, whose values were derived from valence offsets and gaps, or from tunnelling fits that their authors call underestimates (Kim et al., 2017 and 2019; Cho et al., 2021). Alloys and the gaps are unchecked.", "properties": {"barrier for holes": {"bar": "missed, with too few cases, an error in a change of 0.43 eV, against a bar of 0.35 and 0.73 for predicting no change, and an error in a value of 0.58 eV, against a bar of 0.17", "least_change_taken_as_resolved": "0.75 eV"}}, "failed": {"barrier for electrons": "an error in a change of 0.83 eV, against a bar of 0.13 and 0.27 for predicting no change"}}, "no_result": "The superlattice has next to no gap in r²SCAN, so electrons cross between its layers, and its potential doesn't give the offsets.", "run_times": ["r²SCAN relaxation of a strained layer in the DFT code, 4 runs (20 atoms): 24 to 235 s each on 16 vCPUs (AMD EPYC, Intel Xeon).", "r²SCAN bands and permittivity of a strained layer in the DFT code, 2 runs (20 atoms): 67 to 211 s each on 16 vCPUs (AMD EPYC, Intel Xeon).", "r²SCAN, HSE06, dielectric-dependent hybrid and spin–orbit levels of a strained layer in the DFT code, 2 runs (20 atoms): 241 to 265 s each on 16 vCPUs (AMD EPYC, Intel Xeon).", "r²SCAN relaxation of the superlattice (120 atoms): 406 s on 16 vCPUs (Intel Xeon)."]}